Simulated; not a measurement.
{"formula": "PON", "space_group": "Cc", "property": "refractive index and optical absorption", "method": {"name": "r²SCAN by independent particles, moved to HSE06's gap, without excitons, local fields, phonons or spin–orbit coupling", "program": "dft", "known_error": "In our tests on 54 crystals with direct gaps over 1.2 eV, it missed the refractive index measured below the gap by 3% on average, while Abbe numbers were about a quarter too high, and absorption near the edge was often only half the measured."}, "notes": ["The onsets share the error of HSE06's gap. In our tests on 19 crystals other than halides to which it gave over 6 eV, HSE06 missed the measured gap, mostly an edge of absorption, by 0.65 eV on average, and was usually too narrow.", "The remaining notes are on the crystal's structure and ground state.", "The gap in r²SCAN is typically 20 to 30% too narrow, by our tests."], "values": {"refractive_index_at_long_wavelengths": 1.72, "electronic_permittivity": 2.96, "refractive_index_at_589_nm": 1.74, "refractive_index_at_589_nm_by_polarisation": {"along c": 1.66, "along b": 1.73, "perpendicular to the bc plane": 1.82}, "birefringence_at_long_wavelengths": 0.151, "birefringence_at_589_nm": 0.163, "abbe_number": 59, "onset_of_direct_absorption_at_1_per_μm_eV": 7.28, "onset_above_band_gap_eV": 0.57, "onset_of_direct_absorption_at_10_per_μm_eV": 7.38, "direct_absorption_at_589_nm_per_μm": 0, "efficiency_of_an_ideal_solar_cell_0.5_μm_thick_by_direct_absorption_percent": 0.0}, "structure": {"cell": {"a": 6.555, "b": 6.573, "c": 4.619, "beta": 130.81}, "sites": [["P", "4a", 0, 0.1399, 0], ["O", "4a", 0.0717, 0.0609, 0.7476], ["N", "4a", 0.1921, 0.3201, 0.2515]], "relaxed_in": "r²SCAN", "starting_structure": "a calculated one from the Alexandria database"}, "ground_state": {"method": "r²SCAN", "program": "dft", "energy_above_hull_meV_per_atom": 0, "magnetic_order": "none"}, "notes_on_the_results": {"notes": ["Every transition is moved up by 0.97 eV, which makes the least direct gap 7.28 eV, as in HSE06. The band gap in HSE06 is 6.71 eV, and without phonons nothing is absorbed between the two.", "The transition across r²SCAN's least direct gap, at Γ, is weak: its Kane energy 2|p|²/m is 0.86 eV, as a mean over polarisations. The first transition at that point whose mean Kane energy is 1 eV or more lies 0.06 eV higher.", "Some polarisation reaches 1 per μm at 7.28 eV, and at 7.54 eV all of them do, a spread of 0.27 eV. The first polarisation lies along b and the last along c, 90° apart.", "Up to 14 eV, the mean ε₂, smoothed by 0.1 eV, has peaks of 2.5 at 8.0 eV, 4.1 at 8.9 eV and 3.3 at 12.1 eV."]}, "run_times": {"this_property": ["HSE06 single point (6 atoms, 4×4×4 k-mesh): 7 s on 16 vCPUs (AMD EPYC).", "r²SCAN single point with independent-particle optics (6 atoms, 6×6×6 k-mesh, 35 bands, k·p interpolation between the k-points): 10 s on 4 vCPUs (AMD EPYC).", "r²SCAN single point with independent-particle optics (6 atoms, 6×6×6 k-mesh, 1 k-point for the optics, 13 empty bands): 5 s on 4 vCPUs (AMD EPYC).", "Together these used 2.9 vCPU-minutes."]}}